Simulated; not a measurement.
{"formula": "ReI3", "space_group": "P2_1/m", "property": "band gap", "method": {"name": "HSE06, without phonons or spin–orbit coupling, but for the values that name the coupling", "program": "dft", "known_error": "We have no test on such crystals, and in our tests on other compounds of early transition metals HSE06 was usually wider than the measured gap, mostly an edge of absorption, by 0.4 to 1.0 eV."}, "notes": ["The change that spin–orbit coupling makes to the gap is from HSE06 made self-consistent with it.", "Coordinates of k are in the reciprocal axes of the conventional cell."], "structure": {"cell": {"a": 8.826, "b": 11.366, "c": 9.31, "beta": 109.68}, "sites": [["Re", "2e", 0.1743, 0.25, 0.364], ["Re", "4f", 0.1697, 0.1411, 0.1385], ["I", "2e", 0.1546, 0.25, 0.8694], ["I", "2e", 0.4613, 0.25, 0.5634], ["I", "2e", 0.8909, 0.25, 0.3932], ["I", "4f", 0.1535, 0.5907, 0.9832], ["I", "4f", 0.1719, 0.0082, 0.3868], ["I", "4f", 0.4758, 0.0899, 0.1947]], "relaxed_in": "r²SCAN+rVV10", "starting_structure": "a calculated one from the Materials Project"}, "values": {"band_gap_eV": 1.34, "gap_type": "indirect, but nearly direct", "valence_top_at": "Γ", "conduction_bottom_at": "zone-boundary point k = (0, 0, 0.5)", "least_direct_gap_eV": 1.35, "least_direct_gap_at": "Γ", "band_gap_with_spin_orbit_eV": 1.27, "gap_type_with_spin_orbit": "direct, or nearly so", "least_direct_gap_with_spin_orbit_eV": 1.27}, "ground_state": {"method": "r²SCAN+rVV10", "program": "dft", "energy_above_hull_meV_per_atom": 0, "band_gap_eV": 0.95, "band_gap_with_spin_orbit_eV": 0.9, "magnetic_order": "none"}, "run_times": {"this_property": ["HSE06 single point with band energies, 2 runs (24 atoms): 35 s (6 k-points, bands at 2 k-points) and 41 s (8 k-points, bands at 6 k-points) on 32 vCPUs (AMD EPYC).", "HSE06 single point (24 atoms, 8 k-points): 19 s on 32 vCPUs (AMD EPYC).", "HSE06+SOC single point with band energies (24 atoms, 6 k-points, bands at 2 k-points): 3.0 min on 32 vCPUs (AMD EPYC).", "Together these used 2.5 vCPU-hours."]}}